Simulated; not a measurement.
{"formula": "LaPtGe2", "space_group": "Immm", "property": "optical response and colour of a metal", "method": {"name": "r²SCAN", "program": "dft", "known_error": "In our tests on 21 metals, its reflectance near 633 nm missed the measured one by 4 percentage points in the median, but by 19 to 28 in copper, TiN and AuAl₂, and in an earlier test by 38 in VN."}, "notes": ["The spectrum is that of independent particles, without local fields or spin–orbit coupling. The free electrons' damping isn't calculated, but taken as 0.1 eV. The transitions between bands are smeared by 0.1 eV, and their lifetimes, which would smooth peaks and dips, are left out.", "A reflectance is a flat surface's at normal incidence, and the colour is that of its mirror reflection in daylight. They and ε are means over polarisations. The film is free-standing and has that mean ε, and the sunlight is AM1.5G. The sphere is far smaller than the wavelength, and a value for a range is a mean over photon energy.", "r²SCAN misplaces the f levels of La, so the transitions from or to them are unreliable.", "The lowest plasmon is taken as the first energy at which ε₁ rises through zero with an ε₂ under 2, or under 5 if that zero is sharp. The strongest peak of energy loss can lie far higher. Over 8 eV ε₁ often grazes zero, so the plasmon can be many eV wide, and another zero could have counted. Its energy hasn't been tested against measurement."], "values": {"unscreened_plasma_energy_of_free_electrons_eV": 3.28, "least_unscreened_plasma_energy_over_polarisations_eV": 2.37, "polarisation_of_plasmon_and_onset": "along a", "lowest_plasmon_eV": 15.23, "interband_onset_eV": null, "reflectance_percent": {"450 nm": 47, "550 nm": 47, "633 nm": 47, "650 nm": 48}, "permittivity_at_633_nm": {"ε1": 5.2, "ε2": 17}, "interband_ε2": {"0.5 eV": 38, "0.75 eV": 29, "1 eV": 19, "1.25 eV": 19, "1.5 eV": 21, "2 eV": 17, "3 eV": 16, "5 eV": 9.3}, "colour_CIELAB": {"L*": 74, "a*": 0, "b*": 0, "C*": 0}, "sunlight_absorbed_by_an_opaque_piece_percent": 49, "daylight_through_a_10_nm_film_percent": 26, "width_of_hyperbolic_range_eV": 0.0, "absorption_of_a_small_sphere_in_water_um2_per_um3": {"400 to 700 nm": 13, "700 to 1350 nm": 5.8}, "mean_interband_ε2_from_800_to_2500_nm": 24}, "structure": {"cell": {"a": 4.503, "b": 8.889, "c": 16.689}, "sites": [["La", "4g", 0, 0.2429, 0], ["La", "4i", 0, 0, 0.2039], ["Pt", "8l", 0, 0.2453, 0.3503], ["Ge", "4i", 0, 0, 0.4262], ["Ge", "4j", 0.5, 0, 0.0742], ["Ge", "8l", 0, 0.3493, 0.1979]], "relaxed_in": "r²SCAN", "starting_structure": "a calculated one from the Alexandria database"}, "ground_state": {"method": "r²SCAN", "program": "dft", "energy_above_hull_meV_per_atom": 20, "magnetic_order": "none"}, "notes_on_the_results": {"notes": ["The free electrons' plasma energy is 3.28 eV (4.0 along a, 2.4 along b and 3.3 along c). The plasmon is given for light polarised along a, where the crystal conducts best. That polarisation's ε₁ first rises through zero at 1.19 eV, but with an ε₂ of 12 that is too damped to count as a plasmon. The lowest zero that is sharp, or has little loss, is the plasmon at 15.23 eV.", "For light polarised along a, the ε₂ of the transitions between bands is already over 1 at 0.3 eV, the lowest energy that is looked at, so no onset is given. A clear window, in which it stays under 1 just above the plasmon, is looked for only where the plasmon lies under 5 eV.", "At 633 nm, by axis, ε is 8.5 + 13i along a, 4.7 + 21i along b and 2.5 + 17i along c. Depending on the polarisation, it reflects 41% along a, 52% along b and 49% along c, a contrast of 10 points by the unrounded values.", "The absorption of a small sphere of it in water has no strong, clear peak between 0.5 and 5 eV, but rises to 52 μm² per μm³ by 5 eV. The sphere's plasmon needs ε₁ near −3.5 and a small ε₂.", "From 0.39 eV to 1.19 eV, ε₁ is negative for one polarisation and positive for another, and that is the widest of several such stretches. But to count as hyperbolic it has to be larger in size than ε₂ in both, and no such range is 0.05 eV wide. Within that stretch it comes nearest at 0.52 eV, where ε is −40 + 34i along a, 18 + 36i along b and −16 + 68i along c.", "The remaining notes are on the crystal's structure and ground state.", "The crystal lies 20 meV per atom above another structure of this formula, one built by analogy with a form of LaPtSi₂, in space group Cmcm."]}, "run_times": {"this_property": ["r²SCAN single point with independent-particle optics (16 atoms, 192 k-points, 96-point k-mesh for the optics, 279 bands, k·p interpolation between the k-points): 2.6 min on 16 vCPUs (Intel Xeon)."]}}